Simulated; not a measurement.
{"formula": "C30H30N2O16Y2", "space_group": "P-1", "property": "spin–orbit splittings at the band edges", "method": {"name": "r²SCAN with spin–orbit coupling", "program": "dft", "known_error": "In our tests on 11 semiconductors with no atom heavier than tellurium, r²SCAN's split-off energies were typically 5% under the measured ones (in Carrier and Wei, arXiv:cond-mat/0403409), while its gaps are usually too narrow, and its spin splittings have had only one test against measurement (Sakano et al., arXiv:1205.3005)."}, "notes": ["The bands, and so the gap, were made self-consistent with spin–orbit coupling, with no atom moved.", "The crystal has an inversion, which with time reversal keeps every level twofold, so no band's spins are split.", "Coordinates of k are in the reciprocal axes of the conventional cell.", "The remaining notes are on the crystal's structure and ground state.", "The gap in r²SCAN+rVV10 is typically 20 to 30% too narrow, by our tests."], "caution": "The crystal's structure or ground state is in some doubt; see the notes after the results.", "values": {"r²SCAN_gap_without_the_coupling_eV": 3.51, "r²SCAN_gap_with_the_coupling_eV": 3.51, "valence_top_at": "zone-boundary point k = (0.5, −0.5, 0)", "conduction_bottom_at": "zone-boundary point k = (0.5, 0, 0.5)", "valence_spin_splitting_meV": 0, "valence_spin_splitting_coefficient_α_eV_Å": 0, "conduction_spin_splitting_meV": 0, "conduction_spin_splitting_coefficient_α_eV_Å": 0}, "structure": {"cell": {"a": 8.499, "b": 10.203, "c": 10.746, "alpha": 61.94, "beta": 71.1, "gamma": 83.46}, "sites": [["N", "2i", 0.1219, 0.2252, 0.2925], ["H", "2i", 0.0883, 0.91, 0.5524], ["H", "2i", 0.0337, 0.7728, 0.5118], ["H", "2i", 0.0346, 0.3321, 0.8877], ["H", "2i", 0.0565, 0.1516, 0.1632], ["H", "2i", 0.0747, 0.4141, 0.6118], ["H", "2i", 0.1279, 0.7202, 0.6521], ["H", "2i", 0.1396, 0.1626, 0.7333], ["H", "2i", 0.1657, 0.0224, 0.2833], ["H", "2i", 0.2502, 0.6211, 0.9815], ["H", "2i", 0.2301, 0.4197, 0.6612], ["H", "2i", 0.2972, 0.9706, 0.8894], ["H", "2i", 0.2733, 0.1806, 0.1208], ["H", "2i", 0.3475, 0.3397, 0.175], ["H", "2i", 0.4688, 0.739, 0.6964], ["H", "2i", 0.5188, 0.9446, 0.7448], ["Y", "2i", 0.3688, 0.5653, 0.3411], ["C", "2i", 0.0415, 0.7962, 0.5986], ["C", "2i", 0.0173, 0.4063, 0.9364], ["C", "2i", 0.0791, 0.0911, 0.85], ["C", "2i", 0.0886, 0.892, 0.0862], ["C", "2i", 0.1405, 0.5691, 0.9894], ["C", "2i", 0.1576, 0.4744, 0.9258], ["C", "2i", 0.167, 0.9841, 0.9362], ["C", "2i", 0.1826, 0.7714, 0.1749], ["C", "2i", 0.1562, 0.14, 0.2105], ["C", "2i", 0.2323, 0.3249, 0.2652], ["C", "2i", 0.3258, 0.4449, 0.8473], ["C", "2i", 0.4478, 0.7637, 0.4409], ["C", "2i", 0.4844, 0.8533, 0.6107], ["C", "2i", 0.4757, 0.8852, 0.472], ["C", "2i", 0.5099, 0.9676, 0.6382], ["O", "2i", 0.1115, 0.6887, 0.3124], ["O", "2i", 0.1821, 0.4664, 0.5789], ["O", "2i", 0.2092, 0.398, 0.3348], ["O", "2i", 0.33, 0.7507, 0.1131], ["O", "2i", 0.3398, 0.3639, 0.7833], ["O", "2i", 0.3859, 0.7954, 0.3392], ["O", "2i", 0.4529, 0.502, 0.8423], ["O", "2i", 0.4845, 0.6313, 0.517]], "relaxed_in": "r²SCAN+rVV10", "starting_structure": "a measured one from the Crystallography Open Database"}, "ground_state": {"method": "r²SCAN+rVV10", "program": "dft", "energy_above_hull_meV_per_atom": 147, "magnetic_order": "none"}, "notes_on_the_results": {"notes": ["Without the coupling, the conduction edge at the zone-boundary point k = (0.5, 0, 0.5) has three levels within 228 meV. With it, the second pair of levels there lies 220 meV higher than the first, and the third 228 meV higher. The closest fit to one threefold level has a split-off energy of under 1 meV. That doesn't count as a value, since unrelated levels can fit so small an energy by chance.", "Without the coupling, the valence edge isn't a threefold level that lies clear of the other bands, so it gets no split-off energy.", "The remaining notes are on the crystal's structure and ground state.", "Its volume ends 6% smaller than in the measured structure from which it began."]}, "run_times": {"this_property": ["r²SCAN single point, 2 runs (80 atoms): 10 s (18 k-points) and 24 s (60 k-points) on 16 vCPUs (AMD EPYC).", "r²SCAN single point with band energies, 2 runs (80 atoms, 18 k-points): 25 s (bands at 45 k-points) and 38 s (bands at 70 k-points) on 16 vCPUs (AMD EPYC).", "r²SCAN+SOC single point with band energies (80 atoms, 18 k-points, with a search for the band edges over many further k-points): 42 s on 16 vCPUs (AMD EPYC).", "Together these used 37 vCPU-minutes."]}}